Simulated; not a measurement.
{"formula": "K4B10O15(OH)4", "space_group": "C2/c", "property": "point defect", "of": {"defect": "Ba on K's site", "site": ["K", "8f", 0.0611, 0.1333, 0.4326]}, "method": {"name": "r²SCAN supercell at one k-point, searched from several starting structures in PBEsol, relaxed in VASP, given its energies by single points in our DFT code, corrected for its size, and set against HSE06's band edges", "program": "VASP 6.6.1 for the supercells' structures, with our DFT code for their energies, our DFT code for the band edges and the permittivity, and pydefect 0.10.1 for the correction", "known_error": "Twenty donors' levels were 0.15 eV from measured ones on average, but the seven deeper than 0.1 eV were 0.4 off and the worst 1.4; formation energies were 0.5 eV off for Schottky and Frenkel pairs, nearly all in halides, and a like calculation of neutral oxygen vacancies was 0.8 eV off. All those tests but the oxygen vacancies' had VASP's energies for the supercells, and not our DFT code's. The cells weren't relaxed again in our DFT code, which would usually change the energies only slightly."}, "notes": ["Charges from +1 to −1 were calculated, in a supercell of 148 atoms whose images lie 9.6 Å apart. There, at one mean-value k-point, away from Γ, VASP relaxed twelve defect structures with PBEsol, and then, with r²SCAN, the best at each charge that the defect held. A relaxation stops, often at its first step in the second functional, once it is predicted to gain under 4 meV more in the first or 8 meV in the second, and that gain is counted. One that runs out of steps may have up to 50 meV left. The size correction (after Kumagai and Oba) uses a static permittivity of 4.8 to 5.6 by axis. Of two sites it is on the one that is lowest at a charge of +1, by 0.32 eV in PBEsol. Its other charges were started only there, and on another site its levels may differ.", "This Ba has its usual valence at a charge of +1, so at −1 the last electrons may be trapped on the host's atoms beside it. Only the nearest neighbours are listed, so longer bonds may be left out. HSE06 often makes so wide a gap too narrow, by a few tenths of an eV or, in the widest, by over 2 eV, so levels may lie further from one edge or both than is given, and one just inside the true gap may be missed. The edges' error also passes into the formation energies of charged states, and of those with a shallow or localised carrier.", "The remaining notes are on the crystal's structure and ground state.", "The gap in r²SCAN is typically 20 to 30% too narrow, by our tests."], "caution": "Some of these results are doubtful; see the notes after them.", "structure": {"cell": {"a": 18.021, "b": 6.852, "c": 13.239, "beta": 95.19}, "sites": [["K", "8f", 0.0611, 0.1333, 0.4326], ["K", "8f", 0.2162, 0.3907, 0.347], ["H", "8f", 0.0625, 0.3428, 0.2239], ["H", "8f", 0.1684, 0.0912, 0.8451], ["B", "8f", 0.036, 0.34, 0.83], ["B", "8f", 0.0828, 0.1569, 0.6879], ["B", "8f", 0.109, 0.3909, 0.9977], ["B", "8f", 0.1303, 0.1645, 0.1453], ["B", "8f", 0.2259, 0.4038, 0.0993], ["O", "4e", 0, 0.5392, 0.25], ["O", "8f", 0.019, 0.2063, 0.6299], ["O", "8f", 0.0731, 0.4598, 0.9104], ["O", "8f", 0.0887, 0.2327, 0.0495], ["O", "8f", 0.0939, 0.2267, 0.233], ["O", "8f", 0.0957, 0.2191, 0.7866], ["O", "8f", 0.136, 0.0474, 0.6455], ["O", "8f", 0.1739, 0.4949, 0.0317], ["O", "8f", 0.2049, 0.0123, 0.8883], ["O", "8f", 0.2089, 0.2414, 0.1503]], "relaxed_in": "r²SCAN", "starting_structure": "a measured one from the Crystallography Open Database"}, "values": {"host_band_gap_eV": 7.01, "stable_charges": null, "transition_levels": [{"charges": "+1/0", "above_valence_band_eV": null, "below_conduction_band_eV": null}], "formation_energy_with_fermi_level_at_valence_band_top_eV": {"+1": -2.88, "0": null}, "formation_energy_with_fermi_level_in_mid_gap_eV": 0.63, "growth_for_these_energies": {"favours_the_defect": "most", "chemical_potentials_from_elements_at_0_K_eV": {"Ba": -5.23, "K": -2.46}, "in_equilibrium_with": ["H₂ gas at 1000 K and 1 bar", "solid Ba₃B₆O₁₁(OH)₂ from the Materials Project", "solid Ba₂B₆O₉(OH)₄ from the Materials Project", "solid KBaB₅O₉ from the Materials Project"]}}, "ground_state": {"method": "r²SCAN", "program": "our DFT code", "energy_above_hull_meV_per_atom": 0, "magnetic_order": "none"}, "notes_on_the_results": {"notes": ["Aligned by the mean electrostatic potential, HSE06's valence-band top lies 0.85 eV below r²SCAN's, and its conduction-band bottom 0.30 eV above r²SCAN's, whose gap is 5.85 eV with the supercell's settings. Unless it is said below, a deep level stays put while those edges move, so its depth changes by that edge's shift.", "The formation energies and levels are from single points in our DFT code with r²SCAN, at the same k-point, on the structures that VASP relaxed: the perfect cell's and the defect's at charges of +1, 0 and −1. The elements' energies are our DFT code's too, as the chemical potentials are. The structures, the spins, the orbitals that decide which states count and the trapped electron's binding are VASP's. So are r²SCAN's own gap and band edges above.", "The level (+1/0) isn't settled: at a charge of 0, the search for a trapped electron found only one that has at most a quarter of its orbital on any one atom, and whose depth this method can't give. Such a carrier can still be a small polaron that one atom shares with its neighbours. By r²SCAN or r²SCAN+rVV10, with the self-interaction taken out, most that we examined had over two thirds of their orbital on seven atoms.", "At a charge of +1, it has 10 O at 2.79 to 3.26 Å, 3 H at 2.86 to 3.22 Å, 10 B at 3.37 to 3.86 Å and 2 K at 3.57 to 3.70 Å, where K had 3 H at 2.80 to 3.24 Å, 10 O at 2.81 to 3.45 Å, 10 B at 3.37 to 3.87 Å and 2 K at 3.48 to 3.57 Å. At a charge of −1, it has 10 O at 2.68 to 3.28 Å, 3 H at 2.94 to 3.15 Å, 10 B at 3.37 to 3.93 Å and 2 K at 3.56 to 3.73 Å, where K had 3 H at 2.80 to 3.24 Å, 9 O at 2.81 to 3.19 Å, 10 B at 3.37 to 3.87 Å and 2 K at 3.48 to 3.57 Å, and 2 B atoms have moved 0.8 to 0.9 Å off their sites.", "These further numbers aren't settled. A state at a charge of 0 isn't counted, since a carrier might trap itself more deeply. If it is counted, then by r²SCAN's own states, at +1, 0 and −1, the metastable (+1/0) lies 0.85 eV below the conduction-band bottom. At a charge of 0 the search for a trapped electron found one that is bound by 1.73 eV, but only 19% of it lies on its leading atom. The distortion that traps the electron costs 3.01 eV, so that its light would peak at 2.26 eV.", "At a charge of −1, but for the move of the conduction-band bottom to HSE06's, electrons are bound hardly more deeply than in the perfect crystal, if at all, and may lie on the host. So that charge isn't counted. Whether a charge more negative than 0 is stable isn't known, since that turns on an energy that this method can't give.", "These numbers aren't settled, and are only for information. The charges that came out stable are +1 and −1. With the Fermi level at the valence-band top, the formation energy came out at 3.88 eV or less at a charge of 0 and 8.46 eV at −1. A bound isn't a run's energy, but that of the next charge with a weakly bound carrier added. Counted from the valence-band top, the runs put the level (+1/−1) at 5.67 eV.", "H₂ and O₂ are taken as no richer than at 1000 K and 1 bar, and all else is at 0 K. With the Fermi level less than 2.88 eV above the valence-band top its energy is below zero, so it would form until it had pushed the Fermi level back."]}, "run_times": {"this_property": ["Our DFT code, r²SCAN single point (74 atoms, 15 k-points): 25 s on 16 vCPUs (Intel Xeon).", "Our DFT code, HSE06 single point with band energies (74 atoms, 9 k-points, bands at 1 k-point): 3.9 min on 32 vCPUs (Intel Xeon).", "Our DFT code, r²SCAN single point with band energies (74 atoms, 30 k-points, bands at 4 k-points): 21 s on 16 vCPUs (Intel Xeon).", "Our DFT code, r²SCAN DFPT Γ-point phonons, permittivity and Born charges with their ground state (74 atoms, 15 k-points, further k-points of its own for the field's response): 6.8 min on 16 vCPUs (Intel Xeon).", "pydefect, finite-size charge corrections, 19 runs: 1 to 4 s each on 4 vCPUs, summing to 47 s.", "Our DFT code, r²SCAN single point, 4 runs (148 atoms, 1 k-point): from 47 s (charged cell) to 87 s (spin-polarised) on 4 vCPUs (Intel Xeon), summing to 3.9 min.", "Its runs, timed or not, include those on the perfect crystal, and any on an element, but not those behind its hull of competing phases."]}}